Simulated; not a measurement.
{"step": "SiHF2* → SiF2* + H*", "face": "Ti₅Si₃(0001)", "about": "Part of a network of reactions for the thermal atomic layer deposition of Ti5Si3 on itself. The slab was cut from the crystal at rev-vdW-DF2's lattice (a = 7.444, c = 5.105 Å), and is 7.7 Å thick, with its lowest 53% of atoms held and Si and Ti outermost. In rev-vdW-DF2 it had the lowest surface energy of 13 endings of 3 low-index faces that aren't polar, each in its smallest cell, at chemical potentials midway between those of the film's equilibria with its two neighbouring solids. It's a magnet in rev-vdW-DF2, with up to 0.3 μB on an atom, and the learned potentials that proposed its structures take no spin. In rev-vdW-DF2's tests of this slab with Cl, CO and an adatom, a finer k-mesh than the energies' moved an energy of adsorption by up to 0.005 eV (0.2%), and more held layers by 0.08 eV (3.8%), where the percentages are of those energies' mean size. The moments lie in the slab's held underside, and the calculated crystal has none. They vary by a few μB a cell with the method and the k-mesh, at little cost in energy. r²SCAN+rVV10 would make the clean slab a stronger magnet, and 10 meV an atom lower than without spin, but that state isn't used.", "method": "Plane-wave PAW DFT in our DFT code. rev-vdW-DF2 made the structures and vibrations, from starts that learned potentials proposed, and r²SCAN+rVV10, optB88-vdW and RPBE are single points on those structures. optB88-vdW is close kin to rev-vdW-DF2, so their agreement shows little, and RPBE has no dispersion, so it binds large fragments too weakly. A star marks what is adsorbed. Each fragment is alone in its cell on a clean face, where a film that grows is crowded and rough. Energies are electronic, with no zero-point energy unless they say so. The slab is Ti54Si36, with its lowest 48 atoms held, in a cell of 1.44 nm² by 22.5 Å, with a dipole correction. Its k-mesh is 2×2 shifted for structures and 3×3 shifted for energies, which are extrapolated from a Gaussian smearing of 0.2 eV. Each energy had a search for lower electronic states. rev-vdW-DF2's also tested for a magnet, and the other methods have spin only where it found one. Wavenumbers are with the slab held still, so by the reduced mass the stretch of a bond to one of its atoms is too low, by up to about half where that atom is much the lighter. Reactants and products are each at their lowest found, and apart, from runs that aren't among those timed here. Atoms count as bonded within 1.22 times the sum of their covalent radii plus 0.1 Å, and hollows of different stacking aren't told apart.", "search": "The learned potential PET-MAD began 18 scans and 40 guesses with the bonds half made, and refined the lowest, which it also tried at 24 other places. Another learned potential climbed from 32 copies of the lowest tops. DFT tried 1 of the lowest paths, and a lower one may exist. Moves between sites and conformers are taken to be faster than the step. One calculator jumped between all these structures, which is the likely cause of any warning on its trajectory's energy.", "known_errors": ["Against 15 barriers of small molecules on Ru, Rh, Ir and NiAl, derived from measurements (three are those of functionals that match molecular beams, one of them RPBE), the mean absolute error was 0.41 eV (46% of the mean size) in rev-vdW-DF2, 0.50 (55%) in r²SCAN+rVV10, 0.35 (39%) in optB88-vdW and 0.16 (18%) in RPBE. On average rev-vdW-DF2 put the 7 from the gas 0.56 eV (77%) too low, the 5 splittings on the surface 0.29 eV (31%) too low and the 3 recombinations 0.28 eV (22%) too high. In rev-vdW-DF2, 29 differences between them of over 0.2 eV (0.87 on average) were 58% off, and 86% had the right sign. So rev-vdW-DF2 missed our pass mark (0.2 eV and 25%, with differences under 50% off and 85% right in sign). RPBE met it. Trends between faces are barely tested. No measured case had a halogen, a precursor or a large ligand, or was on Mo or a silicide.", "A random 162 steps were searched again on PET-MAD alone, about three times as hard and from another seed. In rev-vdW-DF2 its top was over 0.1 eV lower (about 14% of a typical barrier) in 24, and that much higher in 11. Only 10 of the lower ones were converged saddles that lead to the products, and those were at most 0.5 eV lower.", "As a test of the program alone, VASP made r²SCAN+rVV10 single points on the same structures for 1099 steps of smaller fragments without spin. Its barriers differed from our DFT code's by a mean 0.004 eV (0.6% of their mean size), and by at most 0.03."], "outcome": "The top is a saddle that was converged on DFT's forces, with a negative curvature along its mode. DFT relaxations from its two sides gave the structures before and after it. Those could stop at 0.05 eV/Å, so either may be a shelf and no true minimum.", "top_above_the_reactants_eV": {"rev-vdW-DF2": 0.33, "r²SCAN+rVV10": 0.47, "optB88-vdW": 0.34, "RPBE": 0.62, "range": "0.29 eV, 66% of their mean size (0.14 eV without RPBE)"}, "reaction_energy_eV": {"rev-vdW-DF2": -0.8, "r²SCAN+rVV10": -0.79, "optB88-vdW": -0.79, "RPBE": -0.59, "range": "0.21 eV, 28% of their mean size (0.01 eV without RPBE)", "signs": "agree"}, "rates": {"about": "By transition-state theory, at kT/h over the highest in free energy of the top and the two sides, with no tunnelling, diffusion or count of equivalent paths. Where two fragments meet, a constant is per site, and is to be multiplied by both coverages. The adsorbate's atoms vibrate harmonically on a rigid slab, with imaginary modes and those under 50 cm⁻¹ raised to that, which understates the entropy of what is loosely bound.", "°C": [200, 300, 400], "forward": {"rev-vdW-DF2_zero_point_change_to_the_top_eV": -0.06, "rev-vdW-DF2_prefactor_over_the_top_at_300_°C_per_s": "4.9e+12", "log10_rate_constant_per_s": {"rev-vdW-DF2": [9.8, 10.3, 10.7], "r²SCAN+rVV10": [8.3, 9.1, 9.7], "optB88-vdW": [9.7, 10.3, 10.7], "RPBE": [6.7, 7.8, 8.6], "range": [3.1, 2.5, 2.1], "range_without_RPBE": [1.5, 1.2, 1.0]}}, "backward": {"rev-vdW-DF2_zero_point_change_to_the_top_eV": -0.03, "rev-vdW-DF2_prefactor_over_the_top_at_300_°C_per_s": "1.2e+13", "log10_rate_constant_per_s": {"rev-vdW-DF2": [1.4, 3.4, 4.9], "r²SCAN+rVV10": [0.0, 2.3, 4.0], "optB88-vdW": [1.3, 3.4, 4.9], "RPBE": [0.5, 2.7, 4.3], "range": [1.4, 1.1, 0.9], "range_without_RPBE": [1.4, 1.1, 0.9]}}}, "in_rev-vdW-DF2": {"apart": {"SiHF2*": "Si to 3 Ti; H to 1 Ti; F to 1 Ti", "SiF2*": "F to 1 Ti (×2); Si to 3 Ti", "H*": "H to 3 Ti"}, "along_the_path": {"before": {"eV_against_the_top_on_the_structures_mesh": -0.07, "parting_Si2–H3_Å": 1.77, "bonded": "F to 1 Ti (×2); Si to 3 Ti; H to 3 Ti"}, "top": {"eV_against_the_top_on_the_structures_mesh": 0.0, "parting_Si2–H3_Å": 2.17, "bonded": "F to 1 Ti (×2); Si to 3 Ti; H to 3 Ti"}, "after": {"eV_against_the_top_on_the_structures_mesh": -0.44, "parting_Si2–H3_Å": 3.18, "bonded": "F to 1 Ti (×2); Si to 3 Ti"}}, "at_the_top": {"bonds_to_the_slab_Å": {"F1–Ti(s)": [2.19], "Si2–Ti(s)": [2.49, 2.84, 2.84], "H3–Ti(s)": [1.9, 1.9, 1.92], "F4–Ti(s)": [2.19]}, "own_bonds_Å": {"F1–Si2": 1.72, "Si2–F4": 1.72}, "bader_charge_e": -1.21, "bader_charges_e": {"F1": -0.87, "Si2": 1.19, "H3": -0.67, "F4": -0.87}, "work_function_eV": {"clean": 4.54, "with_it": 4.56}, "d_band_centre_of_the_bonded_atoms_when_clean_eV": 0.95, "moment_of_the_cell_μB": {"clean": 2.07, "with_it": 0.23}, "largest_move_of_a_slab_atom_Å": 0.16, "wavenumbers_cm-1": "585i 115 141 177 206 228 242 308 586 602 1233 1364", "structure_Å": "F1 0.00 0.00 2.08; Si2 -1.62 -0.50 1.82; H3 -1.24 -0.72 -0.30; F4 -1.25 -2.16 2.08; Ti(s) 0.37 0.26 -0.07; Ti(s) -1.29 -2.60 -0.07; Ti(s) -2.90 0.23 -0.19"}}, "doubts": ["Some of these results are doubtful; see the notes after them."], "notes_on_the_results": {"doubts": ["SiHF2* has no spin in r²SCAN+rVV10, which would make the slab a stronger magnet. Its energy includes rev-vdW-DF2's change with spin less the clean slab's, of -0.02 eV.", "SiHF2* had the program's warning on its electronic state: unconfirmed state.", "SiF2* has no spin in r²SCAN+rVV10, which would make the slab a stronger magnet. Its energy includes rev-vdW-DF2's change with spin less the clean slab's, of -0.01 eV.", "SiF2* had the program's warning on its electronic state: unconfirmed state.", "H* has no spin in r²SCAN+rVV10, which would make the slab a stronger magnet. Its energy includes rev-vdW-DF2's change with spin less the clean slab's, of -0.03 eV.", "H* had the program's warning on its electronic state: changed order, unconfirmed state.", "The top has no spin in r²SCAN+rVV10, which would make the slab a stronger magnet. Its energy includes rev-vdW-DF2's change with spin less the clean slab's, of -0.01 eV.", "The top had the program's warning on its electronic state: unconfirmed state."]}, "run_times": ["a search for a fragment's poses with the learned potential PET-MAD (94 atoms): 571 s on 16 vCPUs (AMD EPYC).", "a search for a step's saddles with the learned potential PET-MAD (94 atoms): 1,145 s on 16 vCPUs (Intel Xeon).", "rev-vdW-DF2 search for a saddle and its ends in our DFT code, with the learned potential PET-MAD choosing the steps (94 atoms): 1,138 s on 16 vCPUs (AMD EPYC).", "rev-vdW-DF2 relaxation of a slab in our DFT code (90 atoms): 360 s on 16 vCPUs (AMD EPYC).", "rev-vdW-DF2 single point on a slab in our DFT code, with a search for lower electronic states, 5 runs (90 to 94 atoms): 83 to 2,087 s each on 16 vCPUs (AMD EPYC, Intel Xeon).", "r²SCAN+rVV10 single point on a slab in our DFT code, with a search for lower electronic states, 2 runs (90 to 94 atoms): 187 to 277 s each on 16 vCPUs (AMD EPYC, Intel Xeon).", "optB88-vdW single point on a slab in our DFT code, with a search for lower electronic states, 2 runs (90 to 94 atoms): 1,486 to 1,603 s each on 16 vCPUs (Intel Xeon).", "RPBE single point on a slab in our DFT code, with a search for lower electronic states, 2 runs (90 to 94 atoms): 799 to 2,408 s each on 16 vCPUs (AMD EPYC, Intel Xeon).", "searches for saddles and their ends with a learned potential, and not DFT (94 atoms): 24 s on one shared H100.", "rev-vdW-DF2 force constants of an adsorbate by finite differences in our DFT code (94 atoms): 1,260 s on 16 vCPUs (Intel Xeon)."]}